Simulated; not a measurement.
{"formula": "Sc2Ge2O7", "space_group": "C2/m", "property": "Seebeck coefficient against doping and temperature", "of": {"carriers": "electrons"}, "method": {"name": "Boltzmann equation at a constant relaxation time, on HSE06's bands with spin–orbit coupling, as our own script fitted them to its levels and r²SCAN's", "program": "The DFT code and BoltzTraP2 26.3.1", "known_error": "In our only tests with gaps over 1 eV in r²SCAN, on three oxides and TiCoSb, whose gaps reach 2.2 eV, it fell short of all 14 measured coefficients, typically by a third."}, "notes": ["BoltzTraP2 interpolated the bands from 224 k-points that symmetry leaves distinct, and misses further points near the edges by about 2 meV.", "Each mass is that of one parabolic band with as many electrons and the same conductivity or Seebeck coefficient.", "The values without an axis are for grains of all orientations side by side. In so low a symmetry the axes are the conductivity's principal ones, which are found anew at each doping and temperature.", "While one sign of carrier conducts, the coefficient depends on how the relaxation time changes with energy, and not on its length. The second set of values has scattering in proportion to the density of states, which in doped crystals missed measurements by more, nearly always falling short, and sometimes had the wrong sign.", "Doping only moves the Fermi level in the static crystal's bands, which is crude at 10²¹ per cm³. Phonon drag and polarons are left out, and whether the crystal can be so doped or so heated isn't calculated.", "The remaining notes are on the crystal's structure and ground state.", "The gap in r²SCAN is typically 20 to 30% too narrow, by our tests."], "caution": "Some of these results are doubtful; see the notes after them.", "values": {"net_doping_per_cm3": [1e+18, 1e+19, 1e+20, 1e+21], "seebeck_coefficient_microvolt_per_K": {"300 K": [-430, -238, -97, -57], "600 K": [-565, -370, -203, -106], "900 K": [-671, -474, -289, -148]}, "seebeck_coefficient_with_scattering_by_density_of_states_microvolt_per_K": {"300 K": [-376, -188, -24, 19], "600 K": [-470, -274, -89, 34], "900 K": [-546, -349, -157, 0]}, "seebeck_coefficient_by_axis_microvolt_per_K": {"best conducting": {"300 K": [-430, -239, -98, -64], "600 K": [-570, -375, -209, -121], "900 K": [-682, -485, -301, -163]}, "second": {"300 K": [-429, -237, -100, -55], "600 K": [-568, -373, -206, -90], "900 K": [-665, -468, -281, -127]}, "third": {"300 K": [-429, -237, -91, -46], "600 K": [-555, -360, -190, -96], "900 K": [-658, -461, -276, -142]}}, "conductivity_over_relaxation_time_1e18_per_ohm_m_s": {"300 K": [0.048, 0.48, 4.4, 20], "600 K": [0.037, 0.36, 3.1, 18], "900 K": [0.024, 0.24, 2.2, 15]}, "conductivity_over_relaxation_time_by_axis_1e18_per_ohm_m_s": {"best conducting": {"300 K": [0.064, 0.64, 5.9, 28], "600 K": [0.049, 0.49, 4.3, 26], "900 K": [0.033, 0.33, 3.1, 22]}, "second": {"300 K": [0.041, 0.41, 3.7, 19], "600 K": [0.032, 0.31, 2.7, 16], "900 K": [0.021, 0.2, 1.9, 12]}, "third": {"300 K": [0.04, 0.4, 3.6, 13], "600 K": [0.029, 0.29, 2.4, 12], "900 K": [0.018, 0.18, 1.6, 10]}}, "fermi_level_above_the_conduction_band_bottom_eV": {"300 K": [-0.06, 0.0, 0.12, 0.26], "600 K": [-0.2, -0.08, 0.06, 0.23], "900 K": [-0.39, -0.21, -0.02, 0.19]}, "conductivity_mass_in_electron_masses": {"300 K": [0.58, 0.58, 0.64, 1.4], "600 K": [0.77, 0.78, 0.89, 1.6], "900 K": [1.2, 1.2, 1.3, 1.9]}, "seebeck_mass_in_electron_masses": {"300 K": [0.61, 0.61, 0.75, 1.9], "600 K": [0.87, 0.89, 1.1, 1.9], "900 K": [1.3, 1.3, 1.4, 2.0]}, "highest_power_factor_over_relaxation_time_1e10_W_per_m_K2_s": {"300 K": 6.6, "600 K": 20, "900 K": 33}, "doping_at_that_power_factor_per_cm3": {"300 K": 9e+20, "600 K": 1e+21, "900 K": 1e+21}, "seebeck_coefficient_at_that_power_factor_microvolt_per_K": {"300 K": -60, "600 K": -106, "900 K": -148}, "with_a_coefficient_of_at_least_100_microvolt_per_K": {"highest_power_factor_over_relaxation_time_1e10_W_per_m_K2_s": {"300 K": 4.0}, "doping_at_that_power_factor_per_cm3": {"300 K": 9e+19}, "seebeck_coefficient_at_that_power_factor_microvolt_per_K": {"300 K": -100}}, "gap_of_these_bands_eV": 6.33}, "structure": {"cell": {"a": 6.567, "b": 8.7, "c": 4.921, "beta": 102.69}, "sites": [["Sc", "4g", 0, 0.3094, 0], ["Ge", "4i", 0.2368, 0, 0.4037], ["O", "2c", 0, 0, 0.5], ["O", "4i", 0.4128, 0, 0.7295], ["O", "8j", 0.2382, 0.1669, 0.2045]], "relaxed_in": "r²SCAN", "starting_structure": "a calculated one from the Open Quantum Materials Database"}, "ground_state": {"method": "r²SCAN", "program": "dft", "energy_above_hull_meV_per_atom": 10, "magnetic_order": "none"}, "notes_on_the_results": {"notes": ["The bands are r²SCAN's, corrected by a fit to HSE06's own levels at 52 k-points. Near the edges the fit misses a point that is left out of it by about 5 meV, on average.", "The bands have a gap of 6.33 eV, against a gap of 5.07 eV in r²SCAN with spin–orbit coupling.", "Within 0.3 eV of their bottom, the conduction bands have minima at Γ (one valley) and at the zone-boundary point k = (0, 1, 0) (one valley, 0.17 eV higher). Here k is in the reciprocal axes of the conventional cell. Valleys with a barrier of under 15 meV between them count as one.", "The highest power factor is sought among the dopings of 10¹⁷ to 10²¹ per cm³ that give the coefficient the carriers' own sign, and leave the Fermi level within 0.5 eV of the gap. At 600 and 900 K it is still rising at one of those limits. At 300 K its coefficient is under 100 μV/K in size, so the carriers' own conduction of heat would leave a poor thermoelectric.", "The remaining notes are on the crystal's structure and ground state.", "The crystal lies 10 meV per atom above another structure of this formula, one from the Materials Project in space group Fd-3m."]}, "run_times": {"this_property": ["r²SCAN+SOC single point with band energies, 7 runs (11 atoms, 80 k-points): from 11 s (bands at 11 k-points) to 34 s (bands at 113 k-points) on 16 vCPUs, summing to 2.7 min.", "Gaussian-process model of a hybrid's correction to the bands, 3 runs: 1 to 2 s each on 4 vCPUs (AMD EPYC), summing to 5 s.", "HSE06+SOC single point with band energies, 2 runs (11 atoms, 30 k-points, light settings): 3.8 min (bands at 18 k-points) and 6.6 min (bands at 22 k-points) on 16 vCPUs (AMD EPYC).", "BoltzTraP2, band interpolation and Boltzmann transport (11 atoms, 13 bands, 224 irreducible k-points): 7 s on 4 vCPUs (AMD EPYC).", "BoltzTraP2, band interpolation and search for valleys (11 atoms, 13 bands, 224 irreducible k-points): 3 s on 4 vCPUs (AMD EPYC).", "Together these used 3.5 vCPU-hours."]}}